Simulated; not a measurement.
{"series": "on α-cristobalite SiO₂(101) with 4.9 single silanols per nm²: first SiH₂L₂ binds at O–H and loses L as HL; and in this step H₂O replaces the grafted group's L with OH, releasing HL, helped by one H₂O from the gas, which passes the proton on", "what_changes": "the ligand L", "about": "These values are gathered from the members' own records, and the series may have further members that aren't given here. A pair of members is compared in the methods that have both. The methods disagree on it if two put it in opposite orders, each by more than any stated margin, and it's otherwise too close to tell if one is within that margin. Signs are counted likewise. A percentage is null where the mean size is within the margin. Agreement between methods doesn't show that they're right.", "quantities": [{"quantity": "the adsorption energy, in eV", "methods_and_checks": ["Plane-wave PAW DFT on slabs in the DFT code, with no zero-point terms. A learned potential proposed the structures, r²SCAN+rVV10 converged them, and any other method is a single point on those. This sort of step missed our check against measurements. Against 4 measured apparent activation energies, of silanes with silica's OH and of water with Al–CH₃, with zero-point terms added, r²SCAN+rVV10 was off by 0.27 eV on average (31% of their mean size), and too low in 2. On the same structures the error was 0.26 eV (30%) in HSE06-D3(BJ), 0.28 eV (33%) in rev-vdW-DF2, 0.48 eV (56%) in RPBE. Of 5 differences over 0.3 eV between those cases, r²SCAN+rVV10 had the right sign in 3, and was off by 0.45 eV (55%) on average. One reference was measured in supercritical CO₂, and one is our slope through two measured rates. No barrier of a metal precursor, or on a nitride, was checked. As a rough test of energies, one molecule's ligand exchanges in r²SCAN+rVV10 released this share of a whole cycle's measured heat, which includes the film's condensation: 72% for Al₂O₃. RPBE has no dispersion term, so can put a state that dispersion binds, as it does a large adsorbed molecule, far too high. The methods' agreement is therefore also counted without it. A value “on a cluster” is a hybrid's on the slab, corrected to the named method on a cluster that is cut from it, and so isn't independent of that hybrid's."], "members": [{"member": "I", "note": "Its own record lists a doubt. Its barrier is out of a deeper well, in which a bond has already changed.", "r²SCAN+rVV10": -1.32, "CCSD(T) on a cluster": -1.19, "HSE06-D3(BJ)": -1.27, "rev-vdW-DF2": -1.24, "RPBE": -0.66, "ωB97M-V": -1.2}, {"member": "NEt₂", "note": "Its own record lists a doubt.", "r²SCAN+rVV10": -1.14, "CCSD(T) on a cluster": -1.02, "HSE06-D3(BJ)": -1.11, "rev-vdW-DF2": -1.08, "RPBE": -0.58, "ωB97M-V": -1.02}, {"member": "NHtBu", "note": "Its own record lists a doubt.", "r²SCAN+rVV10": -1.26, "CCSD(T) on a cluster": -1.12, "HSE06-D3(BJ)": -1.2, "rev-vdW-DF2": -1.16, "RPBE": -0.59, "ωB97M-V": -1.13}], "agreement": {"margin": 0.03, "all methods but CCSD(T) on a cluster and RPBE": {"on_each_member's_sign": {"agree": 3, "disagree": 0}, "on_each_pair's_order": {"agree": 3, "disagree": 0}}, "all methods": {"on_each_member's_sign": {"agree": 3, "disagree": 0}, "on_each_pair's_order": {"agree": 2, "disagree": 0, "too_close_to_tell": 1}}, "HSE06-D3(BJ) against r²SCAN+rVV10": {"on_each_member's_sign": {"agree": 3, "disagree": 0}, "on_each_pair's_order": {"agree": 3, "disagree": 0}, "mean_difference": 0.0467, "mean_absolute_difference_as_percent_of_the_mean_size": 3.8, "mean_absolute_difference_in_changes_between_members_as_percent_of_their_mean_size": 16.7}, "rev-vdW-DF2 against r²SCAN+rVV10": {"on_each_member's_sign": {"agree": 3, "disagree": 0}, "on_each_pair's_order": {"agree": 3, "disagree": 0}, "mean_difference": 0.08, "mean_absolute_difference_as_percent_of_the_mean_size": 6.5, "mean_absolute_difference_in_changes_between_members_as_percent_of_their_mean_size": 22.2}, "ωB97M-V against r²SCAN+rVV10": {"on_each_member's_sign": {"agree": 3, "disagree": 0}, "on_each_pair's_order": {"agree": 3, "disagree": 0}, "mean_difference": 0.123, "mean_absolute_difference_as_percent_of_the_mean_size": 9.9, "mean_absolute_difference_in_changes_between_members_as_percent_of_their_mean_size": 5.6}, "CCSD(T) on a cluster against r²SCAN+rVV10": {"on_each_member's_sign": {"agree": 3, "disagree": 0}, "on_each_pair's_order": {"agree": 3, "disagree": 0}, "mean_difference": 0.13, "mean_absolute_difference_as_percent_of_the_mean_size": 10.5, "mean_absolute_difference_in_changes_between_members_as_percent_of_their_mean_size": 11.1}, "RPBE against r²SCAN+rVV10": {"on_each_member's_sign": {"agree": 3, "disagree": 0}, "on_each_pair's_order": {"agree": 2, "disagree": 0, "too_close_to_tell": 1}, "mean_difference": 0.63, "mean_absolute_difference_as_percent_of_the_mean_size": 50.8, "mean_absolute_difference_in_changes_between_members_as_percent_of_their_mean_size": 61.1}}}, {"quantity": "the reaction energy, in eV", "methods_and_checks": ["Plane-wave PAW DFT on slabs in the DFT code, with no zero-point terms. A learned potential proposed the structures, r²SCAN+rVV10 converged them, and any other method is a single point on those. This sort of step missed our check against measurements. Against 4 measured apparent activation energies, of silanes with silica's OH and of water with Al–CH₃, with zero-point terms added, r²SCAN+rVV10 was off by 0.27 eV on average (31% of their mean size), and too low in 2. On the same structures the error was 0.26 eV (30%) in HSE06-D3(BJ), 0.28 eV (33%) in rev-vdW-DF2, 0.48 eV (56%) in RPBE. Of 5 differences over 0.3 eV between those cases, r²SCAN+rVV10 had the right sign in 3, and was off by 0.45 eV (55%) on average. One reference was measured in supercritical CO₂, and one is our slope through two measured rates. No barrier of a metal precursor, or on a nitride, was checked. As a rough test of energies, one molecule's ligand exchanges in r²SCAN+rVV10 released this share of a whole cycle's measured heat, which includes the film's condensation: 72% for Al₂O₃. RPBE has no dispersion term, so can put a state that dispersion binds, as it does a large adsorbed molecule, far too high. The methods' agreement is therefore also counted without it. A value “on a cluster” is a hybrid's on the slab, corrected to the named method on a cluster that is cut from it, and so isn't independent of that hybrid's."], "members": [{"member": "I", "note": "Its own record lists a doubt. Its barrier is out of a deeper well, in which a bond has already changed.", "r²SCAN+rVV10": -0.46, "HSE06-D3(BJ)": -0.31, "rev-vdW-DF2": -0.44, "RPBE": -0.34, "ωB97M-V": -0.45}, {"member": "NEt₂", "note": "Its own record lists a doubt.", "r²SCAN+rVV10": -0.49, "HSE06-D3(BJ)": -0.45, "rev-vdW-DF2": -0.43, "RPBE": -0.9, "ωB97M-V": -0.47}, {"member": "NHtBu", "note": "Its own record lists a doubt.", "r²SCAN+rVV10": -0.34, "HSE06-D3(BJ)": -0.27, "rev-vdW-DF2": -0.31, "RPBE": -0.69, "ωB97M-V": -0.32}], "agreement": {"margin": 0.03, "all methods but RPBE": {"on_each_member's_sign": {"agree": 3, "disagree": 0}, "on_each_pair's_order": {"agree": 2, "disagree": 0, "too_close_to_tell": 1}}, "all methods": {"on_each_member's_sign": {"agree": 3, "disagree": 0}, "on_each_pair's_order": {"agree": 1, "disagree": 1, "too_close_to_tell": 1}}, "HSE06-D3(BJ) against r²SCAN+rVV10": {"on_each_member's_sign": {"agree": 3, "disagree": 0}, "on_each_pair's_order": {"agree": 2, "disagree": 0, "too_close_to_tell": 1}, "mean_difference": 0.0867, "mean_absolute_difference_as_percent_of_the_mean_size": 20.2, "mean_absolute_difference_in_changes_between_members_as_percent_of_their_mean_size": 73.3}, "rev-vdW-DF2 against r²SCAN+rVV10": {"on_each_member's_sign": {"agree": 3, "disagree": 0}, "on_each_pair's_order": {"agree": 2, "disagree": 0, "too_close_to_tell": 1}, "mean_difference": 0.0367, "mean_absolute_difference_as_percent_of_the_mean_size": 8.5, "mean_absolute_difference_in_changes_between_members_as_percent_of_their_mean_size": 26.7}, "ωB97M-V against r²SCAN+rVV10": {"on_each_member's_sign": {"agree": 3, "disagree": 0}, "on_each_pair's_order": {"agree": 2, "disagree": 0, "too_close_to_tell": 1}, "mean_difference": 0.0167, "mean_absolute_difference_as_percent_of_the_mean_size": 3.9, "mean_absolute_difference_in_changes_between_members_as_percent_of_their_mean_size": 6.7}, "RPBE against r²SCAN+rVV10": {"on_each_member's_sign": {"agree": 3, "disagree": 0}, "on_each_pair's_order": {"agree": 1, "disagree": 1, "too_close_to_tell": 1}, "mean_difference": -0.213, "mean_absolute_difference_as_percent_of_the_mean_size": 68.2, "mean_absolute_difference_in_changes_between_members_as_percent_of_their_mean_size": 353.3}}}]}